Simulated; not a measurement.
{"formula": "YRh2Si", "space_group": "P6_3/mmc", "property": "relaxed structure and formation energy", "method": {"name": "r²SCAN", "program": "dft", "known_error": "On alloys and other crystals with few anions or none in our tests, it missed measured formation enthalpies by 0.05 eV per atom and volumes by 1.5% on average. Its competing phases and elements may have used one too. Put on one zero, their energies agreed within 0.13 meV per atom in nine of ten, but about one magnetic run in fifty ended in another state."}, "notes": ["A learned potential took the relaxation's first steps, and DFT finished it. No distortion of lower symmetry was looked for, except any that an order of spins or orbitals brings, so the crystal may be unstable against one.", "The hull is built from a list of measured and predicted phases of these elements, in the same method. Most of those were relaxed by a learned potential and then loosely by DFT, which in a few left the potential's cell as it was.", "In our tests the cohesive energies of 22 transition metals missed by 0.4 eV per atom on average, and a compound carries its elements' errors in proportion.", "The states at the Fermi level are averaged over about 0.1 eV.", "A label such as Y1 counts that element's sites, in the structure's order.", "The formation energy is relative to hcp Y (ferromagnetic in r²SCAN, unlike the real metal; the moments lower it by about 40 meV per atom), fcc Rh and diamond Si.", "A real form can lie above another if it is made at high pressure or temperature. DFT can also misrank two forms, as r²SCAN puts rutile above anatase, and hcp Co above bcc."], "structure": {"cell": {"a": 5.516, "c": 15.04}, "sites": [["Y", "2c", "1/3", "2/3", 0.25], ["Y", "4f", "1/3", "2/3", 0.0365], ["Rh", "12k", 0.1662, 0.3324, 0.6315], ["Si", "2a", 0, 0, 0], ["Si", "2b", 0, 0, 0.25], ["Si", "2d", "1/3", "2/3", 0.75]], "relaxed_in": "r²SCAN", "before_relaxation": {"source": "a calculated one from the Materials Project", "space_group": "P6_3/mmc", "cell": {"a": 5.526, "c": 15.023}, "sites": [["Y", "2c", "1/3", "2/3", 0.25], ["Y", "4f", "1/3", "2/3", 0.0365], ["Rh", "12k", 0.1662, 0.3324, 0.6313], ["Si", "2a", 0, 0, 0], ["Si", "2b", 0, 0, 0.25], ["Si", "2d", "1/3", "2/3", 0.75]]}}, "values": {"formation_energy_eV_per_atom": -1.076, "energy_above_hull_meV_per_atom": 21, "cohesive_energy_eV_per_atom": 5.99, "band_gap_eV": 0.0, "states_at_fermi_level_per_eV_per_atom": 0.34, "unenhanced_sommerfeld_coefficient_mJ_per_K2_per_mol_of_atoms": 0.79, "density_g_per_cm3": 8.11, "volume_Å3_per_atom": 16.51, "magnetic_order": "none", "dimensions_of_bonding": 3, "is_polar": false, "nearest_neighbours_Å": {"Rh–Si": 2.39, "Y–Rh": 2.99, "Y–Si": 3.18}, "neighbours": {"Y1": "6 Si at 3.18 Å, 2 Y at 3.21 Å and 12 Rh at 3.28 Å", "Y2": "9 Rh (3 at 2.99 and 6 at 3.11 Å), 4 Y (1 at 3.21 and 3 at 3.37 Å) and 3 Si at 3.23 Å", "Rh": "3 Si (2 at 2.39 and 1 at 2.54 Å), 4 Rh (2 at 2.75 and 2 at 2.77 Å) and 5 Y (1 at 2.99, 2 at 3.11 and 2 at 3.28 Å)", "Si1": "6 Rh at 2.54 Å and 6 Y at 3.23 Å [icosahedron]", "Si2": "6 Rh at 2.39 Å, 3 Si at 3.18 Å and 3 Y at 3.18 Å", "Si3": "6 Rh at 2.39 Å, 3 Y at 3.18 Å and 3 Si at 3.18 Å"}, "lowest_mixture_of_other_formulas": [{"formula": "Y3Rh5Si2", "space_group": "P4/mbm", "share_of_atoms": 0.625, "formation_energy_eV_per_atom": -1.036, "structure_is_from": "Alexandria"}, {"formula": "YRh3Si2", "space_group": "Imma", "share_of_atoms": 0.375, "formation_energy_eV_per_atom": -1.132, "structure_is_from": "the Materials Project"}], "energy_above_that_mixture_meV_per_atom": -5}, "notes_on_the_results": {"notes": ["The crystal lies 21 meV per atom above another structure of this formula, one built by analogy with a form of CeRh₂Si, in space group Cmcm. That structure has a formation energy of −1.097 eV per atom and 17.6 Å³ per atom, and is listed with 8 atoms in its primitive cell. On its own mesh of k-points, that structure's gap is zero in r²SCAN.", "The relaxed crystal is itself among the listed phases, one from the Materials Project, and the Materials Project or the COD lists a sample in its space group.", "No lower state came from starting with parallel spins."]}, "run_times": {"relaxation_and_ground_state": ["The learned potential PET-MAD, first guess at the structure, which DFT may not use (24 atoms): 15 s on 4 vCPUs (Intel Xeon).", "r²SCAN single point, 2 runs (24 atoms): 17 s (147 k-points, light settings) and 22 s (32 k-points, spin-polarised) on 4 vCPUs (AMD EPYC).", "r²SCAN single point, 3 runs (24 atoms): from 10 s to 13 s (both of those: 147 k-points, spin-polarised, light settings) on 16 vCPUs (AMD EPYC), summing to 35 s.", "r²SCAN relaxation (24 atoms, 147 k-points, 5 steps): 16 s on 16 vCPUs (AMD EPYC).", "r²SCAN single point with band energies (24 atoms, 147 k-points, bands at 71 k-points): 17 s on 16 vCPUs (AMD EPYC).", "Together these used 22 vCPU-minutes."]}}